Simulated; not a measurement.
{"material": "amorphous BaO on 4H-SiC", "family": "amorphous insulators on GaN and silicon carbide", "design": {"channel": "4H-SiC", "host": "Ba", "guest": null, "share": 0.5, "nitrogen": 0}, "what": "one periodic stack of amorphous BaO and 4H-SiC(0001), with two interfaces", "formula": "Ba41C120H24O53Si120", "method": "Quenched from the melt with the learned potential PET-MAD, and partly relaxed in r²SCAN with the channel's inner planes held. The barriers use this stack's line-up, HSE06 edges for the channel, and dielectric-dependent PBE0 edges for the vibrating glass. The channel is two mirrored halves, whose backs are capped with hydrogen and face each other across a gap.", "check_against_measurements": {"summary": "Barriers for holes were compared with 18 photoemission values from three groups, mostly of simple oxides on GaN. A change of insulator within one group's values was 0.63 eV off, against 1.03 eV for predicting no change, but among the metal oxides alone it was hardly better than predicting no change. Barriers for electrons failed the same check (1.6 eV off, no better than no change), and oxynitrides, the interface's own dipole and the other properties are unchecked.", "properties": {"barrier for holes": {"bar": "missed, with an error in a change of 0.63 eV, where 0.5 was allowed and predicting no change gives 1.03", "least_change_taken_as_resolved": "0.65 eV"}}, "failed": {"barrier for electrons": "an error in a change of 1.63 eV, against a bar of 0.50 and 1.60 for predicting no change"}}, "known_limit": "Against 12 measured cases on GaN and SiC, ten of this method's conduction edges were within about 0.8 eV, as often high as low. MgO's was about 3 eV too low, and that of an oxide of Al and Ti 1.5 eV too high. So a change in the barrier for electrons between insulators was no better than predicting none.", "caveats": ["By our own rule, a cell is partly crystallised if its cations' strongest Bragg peak is over half a perfect crystal's. Glassy ones have 0.15 to 0.4 of it, and some lie between.", "The hybrid's gaps of these glasses can miss those of real films by about 2 eV either way. Silica's is 9.9 eV against a measured 8.9 (Afanas'ev and Stesmans, 2000), and MgO's barriers on GaN are 2.3 eV for holes and 0.1 for electrons, against a measured 1.2 and 2.8 (Supardan and colleagues, 2019)."], "quench_ps": 13.8, "partly_crystallised": false, "strongest_bragg_peak_of_the_cations": 0.274, "barriers_ev": {"electrons": 0.291, "holes": 0.268}, "r2scan_gap_at_one_k_point_ev": 0.812, "largest_force_left_ev_angstrom": 0.116, "structure_from_learned_potential": {"lattice_angstrom": [[9.228, 5.328, 0.0], [-9.228, 5.328, 0.0], [0.0, 0.0, 53.269]], "sites_fractional": [["Si", 0.0034, 0.5041, 0.5164], ["Si", 0.1753, 0.8416, 0.5155], ["Si", 0.9998, 0.9994, 0.504], ["Si", 0.1626, 0.3365, 0.5157], ["Si", 0.333, 0.6672, 0.5036], ["Si", 0.3344, 0.1692, 0.516], ["Si", 0.4975, 0.5026, 0.5166], ["Si", 0.6675, 0.8295, 0.5163], ["Si", 0.5032, 0.0067, 0.5166], ["Si", 0.6687, 0.3379, 0.5177], ["Si", 0.8354, 0.6701, 0.5167], ["Si", 0.8349, 0.1663, 0.5165], ["C", 0.1669, 0.6707, 0.5023], ["C", 0.3377, 0.0053, 0.5029], ["C", 0.1669, 0.1703, 0.5026], ["C", 0.3308, 0.4979, 0.5021], ["C", 0.5028, 0.8361, 0.5031], ["C", 0.5004, 0.3365, 0.5042], ["C", 0.6672, 0.6662, 0.5035], ["C", 0.8307, 0.9981, 0.5026], ["C", 0.6696, 0.1698, 0.5042], ["C", 0.8361, 0.5037, 0.5043], ["C", 0.0038, 0.8334, 0.5026], ["C", 0.9985, 0.3352, 0.5033], ["Si", 0.165, 0.6671, 0.4664], ["Si", 0.335, 0.0018, 0.4677], ["Si", 0.1681, 0.1686, 0.4665], ["Si", 0.3329, 0.4981, 0.4664], ["Si", 0.502, 0.8354, 0.4667], ["Si", 0.5013, 0.334, 0.4684], ["Si", 0.6668, 0.6656, 0.468], ["Si", 0.8314, 0.9997, 0.4666], ["Si", 0.6672, 0.1685, 0.4684], ["Si", 0.8326, 0.4995, 0.4684], ["Si", 0.0005, 0.8318, 0.4666], ["Si", 0.9986, 0.3337, 0.4679], ["C", 0.1667, 0.5, 0.4555], ["C", 0.3333, 0.8333, 0.4555], ["C", 0.1667, 1.0, 0.4555], ["C", 0.3333, 0.3333, 0.4555], ["C", 0.5, 0.6667, 0.4555], ["C", 0.5, 0.1667, 0.4555], ["C", 0.6667, 0.5, 0.4555], ["C", 0.8333, 0.8333, 0.4555], ["C", 0.6667, 1.0, 0.4555], ["C", 0.8333, 0.3333, 0.4555], ["C", 0.0, 0.6667, 0.4555], ["C", 0.0, 0.1667, 0.4555], ["Si", 0.1667, 0.5, 0.4199], ["Si", 0.3333, 0.8333, 0.4199], ["Si", 0.1667, 1.0, 0.4199], ["Si", 0.3333, 0.3333, 0.4199], ["Si", 0.5, 0.6667, 0.4199], ["Si", 0.5, 0.1667, 0.4199], ["Si", 0.6667, 0.5, 0.4199], ["Si", 0.8333, 0.8333, 0.4199], ["Si", 0.6667, 1.0, 0.4199], ["Si", 0.8333, 0.3333, 0.4199], ["Si", 0.0, 0.6667, 0.4199], ["Si", 0.0, 0.1667, 0.4199], ["C", 0.1667, 0.6667, 0.4081], ["C", 0.3333, 0.0, 0.4081], ["C", 0.1667, 0.1667, 0.4081], ["C", 0.3333, 0.5, 0.4081], ["C", 0.5, 0.8333, 0.4081], ["C", 0.5, 0.3333, 0.4081], ["C", 0.6667, 0.6667, 0.4081], ["C", 0.8333, 0.0, 0.4081], ["C", 0.6667, 0.1667, 0.4081], ["C", 0.8333, 0.5, 0.4081], ["C", 0.0, 0.8333, 0.4081], ["C", 0.0, 0.3333, 0.4081], ["Si", 0.1667, 0.6667, 0.3726], ["Si", 0.3333, 0.0, 0.3726], ["Si", 0.1667, 0.1667, 0.3726], ["Si", 0.3333, 0.5, 0.3726], ["Si", 0.5, 0.8333, 0.3726], ["Si", 0.5, 0.3333, 0.3726], ["Si", 0.6667, 0.6667, 0.3726], ["Si", 0.8333, 0.0, 0.3726], ["Si", 0.6667, 0.1667, 0.3726], ["Si", 0.8333, 0.5, 0.3726], ["Si", 0.0, 0.8333, 0.3726], ["Si", 0.0, 0.3333, 0.3726], ["C", 1.0, 0.5, 0.3609], ["C", 0.1667, 0.8333, 0.3609], ["C", 0.0, 0.0, 0.3609], ["C", 0.1667, 0.3333, 0.3609], ["C", 0.3333, 0.6667, 0.3609], ["C", 0.3333, 0.1667, 0.3609], ["C", 0.5, 0.5, 0.3609], ["C", 0.6667, 0.8333, 0.3609], ["C", 0.5, 1.0, 0.3609], ["C", 0.6667, 0.3333, 0.3609], ["C", 0.8333, 0.6667, 0.3609], ["C", 0.8333, 0.1667, 0.3609], ["Si", 1.0, 0.5, 0.3254], ["Si", 0.1667, 0.8333, 0.3254], ["Si", 0.0, 0.0, 0.3254], ["Si", 0.1667, 0.3333, 0.3254], ["Si", 0.3333, 0.6667, 0.3254], ["Si", 0.3333, 0.1667, 0.3254], ["Si", 0.5, 0.5, 0.3254], ["Si", 0.6667, 0.8333, 0.3254], ["Si", 0.5, 1.0, 0.3254], ["Si", 0.6667, 0.3333, 0.3254], ["Si", 0.8333, 0.6667, 0.3254], ["Si", 0.8333, 0.1667, 0.3254], ["C", 0.1667, 0.6667, 0.3135], ["C", 0.3333, 0.0, 0.3135], ["C", 0.1667, 0.1667, 0.3135], ["C", 0.3333, 0.5, 0.3135], ["C", 0.5, 0.8333, 0.3135], ["C", 0.5, 0.3333, 0.3135], ["C", 0.6667, 0.6667, 0.3135], ["C", 0.8333, 0.0, 0.3135], ["C", 0.6667, 0.1667, 0.3135], ["C", 0.8333, 0.5, 0.3135], ["C", 0.0, 0.8333, 0.3135], ["C", 0.0, 0.3333, 0.3135], ["H", 0.1667, 0.6667, 0.2935], ["H", 0.3333, 0.0, 0.2935], ["H", 0.1667, 0.1667, 0.2935], ["H", 0.3333, 0.5, 0.2935], ["H", 0.5, 0.8333, 0.2935], ["H", 0.5, 0.3333, 0.2935], ["H", 0.6667, 0.6667, 0.2935], ["H", 0.8333, 0.0, 0.2935], ["H", 0.6667, 0.1667, 0.2935], ["H", 0.8333, 0.5, 0.2935], ["H", 0.0, 0.8333, 0.2935], ["H", 0.0, 0.3333, 0.2935], ["Si", 0.001, 0.5015, 0.0071], ["Si", 0.1636, 0.8331, 0.9971], ["Si", 0.9969, 0.998, 0.9966], ["Si", 0.1788, 0.3341, 0.9997], ["Si", 0.3365, 0.6696, 0.999], ["Si", 0.3308, 0.1638, 0.007], ["Si", 0.5012, 0.5034, 0.0076], ["Si", 0.6634, 0.8333, 0.9979], ["Si", 0.5083, 0.0044, 0.9977], ["Si", 0.6612, 0.3324, 0.9988], ["Si", 0.8323, 0.6668, 0.9974], ["Si", 0.836, 0.1748, 0.9976], ["C", 0.1686, 0.6704, 0.0115], ["C", 0.3349, 0.9984, 0.0104], ["C", 0.1635, 0.1629, 0.0121], ["C", 0.3351, 0.5034, 0.0128], ["C", 0.5001, 0.8352, 0.0114], ["C", 0.4973, 0.3333, 0.0131], ["C", 0.6692, 0.6686, 0.0118], ["C", 0.8329, 0.0029, 0.0098], ["C", 0.6691, 0.1713, 0.0112], ["C", 0.8313, 0.4993, 0.0111], ["C", 0.9987, 0.8333, 0.0103], ["C", 0.0081, 0.3359, 0.0111], ["Si", 0.1676, 0.6685, 0.0475], ["Si", 0.3334, 0.9986, 0.0472], ["Si", 0.1647, 0.1651, 0.0478], ["Si", 0.3333, 0.5012, 0.0482], ["Si", 0.501, 0.8345, 0.0466], ["Si", 0.4999, 0.3329, 0.0489], ["Si", 0.6681, 0.6687, 0.0477], ["Si", 0.8325, 0.0002, 0.0459], ["Si", 0.6675, 0.1667, 0.0466], ["Si", 0.8328, 0.5001, 0.0475], ["Si", 0.9995, 0.8335, 0.0461], ["Si", 0.0009, 0.3325, 0.0475], ["C", 0.1667, 0.5, 0.059], ["C", 0.3333, 0.8333, 0.059], ["C", 0.1667, 1.0, 0.059], ["C", 0.3333, 0.3333, 0.059], ["C", 0.5, 0.6667, 0.059], ["C", 0.5, 0.1667, 0.059], ["C", 0.6667, 0.5, 0.059], ["C", 0.8333, 0.8333, 0.059], ["C", 0.6667, 1.0, 0.059], ["C", 0.8333, 0.3333, 0.059], ["C", 0.0, 0.6667, 0.059], ["C", 0.0, 0.1667, 0.059], ["Si", 0.1667, 0.5, 0.0945], ["Si", 0.3333, 0.8333, 0.0945], ["Si", 0.1667, 1.0, 0.0945], ["Si", 0.3333, 0.3333, 0.0945], ["Si", 0.5, 0.6667, 0.0945], ["Si", 0.5, 0.1667, 0.0945], ["Si", 0.6667, 0.5, 0.0945], ["Si", 0.8333, 0.8333, 0.0945], ["Si", 0.6667, 1.0, 0.0945], ["Si", 0.8333, 0.3333, 0.0945], ["Si", 0.0, 0.6667, 0.0945], ["Si", 0.0, 0.1667, 0.0945], ["C", 0.1667, 0.6667, 0.1064], ["C", 0.3333, 0.0, 0.1064], ["C", 0.1667, 0.1667, 0.1064], ["C", 0.3333, 0.5, 0.1064], ["C", 0.5, 0.8333, 0.1064], ["C", 0.5, 0.3333, 0.1064], ["C", 0.6667, 0.6667, 0.1064], ["C", 0.8333, 0.0, 0.1064], ["C", 0.6667, 0.1667, 0.1064], ["C", 0.8333, 0.5, 0.1064], ["C", 0.0, 0.8333, 0.1064], ["C", 0.0, 0.3333, 0.1064], ["Si", 0.1667, 0.6667, 0.1418], ["Si", 0.3333, 0.0, 0.1418], ["Si", 0.1667, 0.1667, 0.1418], ["Si", 0.3333, 0.5, 0.1418], ["Si", 0.5, 0.8333, 0.1418], ["Si", 0.5, 0.3333, 0.1418], ["Si", 0.6667, 0.6667, 0.1418], ["Si", 0.8333, 0.0, 0.1418], ["Si", 0.6667, 0.1667, 0.1418], ["Si", 0.8333, 0.5, 0.1418], ["Si", 0.0, 0.8333, 0.1418], ["Si", 0.0, 0.3333, 0.1418], ["C", 1.0, 0.5, 0.1535], ["C", 0.1667, 0.8333, 0.1535], ["C", 0.0, 0.0, 0.1535], ["C", 0.1667, 0.3333, 0.1535], ["C", 0.3333, 0.6667, 0.1535], ["C", 0.3333, 0.1667, 0.1535], ["C", 0.5, 0.5, 0.1535], ["C", 0.6667, 0.8333, 0.1535], ["C", 0.5, 1.0, 0.1535], ["C", 0.6667, 0.3333, 0.1535], ["C", 0.8333, 0.6667, 0.1535], ["C", 0.8333, 0.1667, 0.1535], ["Si", 1.0, 0.5, 0.1891], ["Si", 0.1667, 0.8333, 0.1891], ["Si", 0.0, 0.0, 0.1891], ["Si", 0.1667, 0.3333, 0.1891], ["Si", 0.3333, 0.6667, 0.1891], ["Si", 0.3333, 0.1667, 0.1891], ["Si", 0.5, 0.5, 0.1891], ["Si", 0.6667, 0.8333, 0.1891], ["Si", 0.5, 1.0, 0.1891], ["Si", 0.6667, 0.3333, 0.1891], ["Si", 0.8333, 0.6667, 0.1891], ["Si", 0.8333, 0.1667, 0.1891], ["C", 0.1667, 0.6667, 0.2009], ["C", 0.3333, 0.0, 0.2009], ["C", 0.1667, 0.1667, 0.2009], ["C", 0.3333, 0.5, 0.2009], ["C", 0.5, 0.8333, 0.2009], ["C", 0.5, 0.3333, 0.2009], ["C", 0.6667, 0.6667, 0.2009], ["C", 0.8333, 0.0, 0.2009], ["C", 0.6667, 0.1667, 0.2009], ["C", 0.8333, 0.5, 0.2009], ["C", 0.0, 0.8333, 0.2009], ["C", 0.0, 0.3333, 0.2009], ["H", 0.1667, 0.6667, 0.221], ["H", 0.3333, 0.0, 0.221], ["H", 0.1667, 0.1667, 0.221], ["H", 0.3333, 0.5, 0.221], ["H", 0.5, 0.8333, 0.221], ["H", 0.5, 0.3333, 0.221], ["H", 0.6667, 0.6667, 0.221], ["H", 0.8333, 0.0, 0.221], ["H", 0.6667, 0.1667, 0.221], ["H", 0.8333, 0.5, 0.221], ["H", 0.0, 0.8333, 0.221], ["H", 0.0, 0.3333, 0.221], ["Ba", 0.2468, 0.4194, 0.5911], ["O", 0.1826, 0.842, 0.5453], ["O", 0.32, 0.7178, 0.8379], ["O", 0.3122, 0.1619, 0.5458], ["O", 0.9557, 0.3478, 0.7843], ["O", 0.6258, 0.3418, 0.9704], ["Ba", 0.7864, 0.0022, 0.9348], ["Ba", 0.2522, 0.0544, 0.7633], ["O", 0.3458, 0.8823, 0.7007], ["O", 0.7295, 0.4176, 0.6128], ["O", 0.4088, 0.5962, 0.7698], ["O", 0.6702, 0.3419, 0.5481], ["O", 0.0041, 0.166, 0.5991], ["O", 0.2593, 0.9154, 0.6075], ["O", 0.8641, 0.8127, 0.611], ["Ba", 0.9215, 0.2201, 0.6422], ["O", 0.4759, 0.5148, 0.546], ["O", 0.4753, 0.2895, 0.7691], ["Ba", 0.3669, 0.8418, 0.9349], ["Ba", 0.0543, 0.5018, 0.8249], ["Ba", 0.7294, 0.8237, 0.6547], ["Ba", 0.4053, 0.4236, 0.7356], ["O", 0.8539, 0.2106, 0.9681], ["Ba", 0.7121, 0.5369, 0.8739], ["O", 0.8451, 0.148, 0.5463], ["Ba", 0.7037, 0.2907, 0.9308], ["O", 0.8778, 0.4529, 0.8562], ["O", 0.0374, 0.2733, 0.8456], ["O", 0.5524, 0.5723, 0.8431], ["O", 0.6509, 0.8128, 0.9683], ["Ba", 0.7316, 0.1731, 0.8556], ["Ba", 0.2353, 0.6067, 0.6849], ["Ba", 0.97, 0.1267, 0.8061], ["O", 0.343, 0.2776, 0.611], ["O", 0.8128, 0.6539, 0.968], ["Ba", 0.5369, 0.7383, 0.8111], ["Ba", 0.1682, 0.5629, 0.7632], ["O", 0.6565, 0.997, 0.6397], ["O", 0.5812, 0.0295, 0.9008], ["Ba", 0.5765, 0.1081, 0.6838], ["Ba", 0.3307, 0.943, 0.819], ["Ba", 0.4081, 0.1194, 0.8838], ["Ba", 0.0429, 0.7209, 0.5824], ["Ba", 0.5108, 0.7476, 0.8752], ["Ba", 0.1269, 0.0408, 0.6266], ["Ba", 0.9786, 0.0371, 0.8737], ["Ba", 0.9249, 0.5576, 0.641], ["Ba", 0.051, 0.0715, 0.56], ["Ba", 0.4559, 0.1517, 0.5819], ["O", 0.8509, 0.6938, 0.5466], ["Ba", 0.5468, 0.5802, 0.9379], ["O", 0.1749, 0.1703, 0.7303], ["O", 0.7408, 0.7685, 0.9057], ["O", 0.1992, 0.4827, 0.7239], ["O", 0.948, 0.5176, 0.9179], ["Ba", 0.4913, 0.8545, 0.7376], ["Ba", 0.424, 0.3371, 0.8156], ["Ba", 0.9745, 0.2302, 0.7134], ["O", 0.0887, 0.5297, 0.6126], ["O", 0.029, 0.5227, 0.5463], ["O", 0.5053, 0.177, 0.8386], ["O", 0.9829, 0.0577, 0.6697], ["O", 0.3396, 0.6092, 0.9118], ["O", 0.2142, 0.3363, 0.9706], ["Ba", 0.6723, 0.2173, 0.7692], ["O", 0.4653, 0.6291, 0.6651], ["O", 0.5258, 0.3525, 0.9084], ["O", 0.1682, 0.8262, 0.9672], ["O", 0.9578, 0.4003, 0.6752], ["O", 0.0089, 0.0093, 0.9666], ["O", 0.1497, 0.9901, 0.8998], ["O", 0.5201, 0.0121, 0.968], ["Ba", 0.192, 0.0386, 0.6941], ["O", 0.1618, 0.332, 0.5456], ["Ba", 0.8717, 0.3384, 0.5778], ["Ba", 0.0949, 0.4542, 0.8844], ["O", 0.434, 0.9501, 0.775], ["O", 0.3262, 0.6519, 0.9694], ["Ba", 0.3832, 0.7942, 0.6304], ["Ba", 0.6562, 0.5725, 0.5803], ["Ba", 0.0953, 0.4551, 0.9461], ["O", 0.6936, 0.1071, 0.7277], ["O", 0.5007, 0.9954, 0.5467], ["O", 0.4827, 0.706, 0.5978], ["O", 0.4259, 0.2241, 0.6781], ["Ba", 0.3816, 0.7326, 0.5586], ["O", 0.0232, 0.2148, 0.9102], ["Ba", 0.9695, 0.7602, 0.9296], ["O", 0.1855, 0.0807, 0.8069], ["Ba", 0.7322, 0.9421, 0.59], ["Ba", 0.4984, 0.4128, 0.6466], ["Ba", 0.2131, 0.1814, 0.9335], ["O", 0.7443, 0.9713, 0.8329], ["O", 0.6612, 0.8303, 0.5462]]}, "structure_after_r2scan": {"lattice_angstrom": [[9.228, 5.328, 0.0], [-9.228, 5.328, 0.0], [0.0, 0.0, 53.269]], "sites_fractional": [["Si", 0.0023, 0.5033, 0.516], ["Si", 0.1743, 0.8404, 0.5153], ["Si", 0.9991, 0.9985, 0.5054], ["Si", 0.162, 0.3364, 0.516], ["Si", 0.3321, 0.6661, 0.5046], ["Si", 0.3327, 0.1673, 0.5159], ["Si", 0.4971, 0.5012, 0.5165], ["Si", 0.6655, 0.8274, 0.516], ["Si", 0.5017, 0.0039, 0.5164], ["Si", 0.6675, 0.3358, 0.5176], ["Si", 0.8337, 0.6682, 0.5162], ["Si", 0.834, 0.1657, 0.5163], ["C", 0.1662, 0.6697, 0.502], ["C", 0.3371, 0.0043, 0.5028], ["C", 0.166, 0.1696, 0.5027], ["C", 0.3305, 0.4976, 0.5022], ["C", 0.5016, 0.8349, 0.5028], ["C", 0.4994, 0.3349, 0.5042], ["C", 0.6661, 0.6648, 0.5032], ["C", 0.8301, 0.9973, 0.5027], ["C", 0.6683, 0.168, 0.5041], ["C", 0.8345, 0.502, 0.504], ["C", 0.0027, 0.8328, 0.5025], ["C", 0.9979, 0.3344, 0.5033], ["Si", 0.1653, 0.6671, 0.4665], ["Si", 0.335, 0.0016, 0.4678], ["Si", 0.1674, 0.1681, 0.4668], ["Si", 0.3326, 0.4981, 0.4666], ["Si", 0.5015, 0.8348, 0.4668], ["Si", 0.5012, 0.3337, 0.4685], ["Si", 0.6664, 0.6652, 0.468], ["Si", 0.8317, 0.9993, 0.4667], ["Si", 0.6669, 0.1682, 0.4685], ["Si", 0.8323, 0.4991, 0.4684], ["Si", 0.0005, 0.8321, 0.4667], ["Si", 0.9986, 0.3334, 0.468], ["C", 0.1667, 0.5, 0.4555], ["C", 0.3333, 0.8333, 0.4555], ["C", 0.1667, 1.0, 0.4555], ["C", 0.3333, 0.3333, 0.4555], ["C", 0.5, 0.6667, 0.4555], ["C", 0.5, 0.1667, 0.4555], ["C", 0.6667, 0.5, 0.4555], ["C", 0.8333, 0.8333, 0.4555], ["C", 0.6667, 1.0, 0.4555], ["C", 0.8333, 0.3333, 0.4555], ["C", 0.0, 0.6667, 0.4555], ["C", 0.0, 0.1667, 0.4555], ["Si", 0.1667, 0.5, 0.4199], ["Si", 0.3333, 0.8333, 0.4199], ["Si", 0.1667, 1.0, 0.4199], ["Si", 0.3333, 0.3333, 0.4199], ["Si", 0.5, 0.6667, 0.4199], ["Si", 0.5, 0.1667, 0.4199], ["Si", 0.6667, 0.5, 0.4199], ["Si", 0.8333, 0.8333, 0.4199], ["Si", 0.6667, 1.0, 0.4199], ["Si", 0.8333, 0.3333, 0.4199], ["Si", 0.0, 0.6667, 0.4199], ["Si", 0.0, 0.1667, 0.4199], ["C", 0.1667, 0.6667, 0.4081], ["C", 0.3333, 0.0, 0.4081], ["C", 0.1667, 0.1667, 0.4081], ["C", 0.3333, 0.5, 0.4081], ["C", 0.5, 0.8333, 0.4081], ["C", 0.5, 0.3333, 0.4081], ["C", 0.6667, 0.6667, 0.4081], ["C", 0.8333, 0.0, 0.4081], ["C", 0.6667, 0.1667, 0.4081], ["C", 0.8333, 0.5, 0.4081], ["C", 0.0, 0.8333, 0.4081], ["C", 0.0, 0.3333, 0.4081], ["Si", 0.1667, 0.6667, 0.3726], ["Si", 0.3333, 0.0, 0.3726], ["Si", 0.1667, 0.1667, 0.3726], ["Si", 0.3333, 0.5, 0.3726], ["Si", 0.5, 0.8333, 0.3726], ["Si", 0.5, 0.3333, 0.3726], ["Si", 0.6667, 0.6667, 0.3726], ["Si", 0.8333, 0.0, 0.3726], ["Si", 0.6667, 0.1667, 0.3726], ["Si", 0.8333, 0.5, 0.3726], ["Si", 0.0, 0.8333, 0.3726], ["Si", 0.0, 0.3333, 0.3726], ["C", 1.0, 0.5, 0.3609], ["C", 0.1667, 0.8333, 0.3609], ["C", 0.0, 0.0, 0.3609], ["C", 0.1667, 0.3333, 0.3609], ["C", 0.3333, 0.6667, 0.3609], ["C", 0.3333, 0.1667, 0.3609], ["C", 0.5, 0.5, 0.3609], ["C", 0.6667, 0.8333, 0.3609], ["C", 0.5, 1.0, 0.3609], ["C", 0.6667, 0.3333, 0.3609], ["C", 0.8333, 0.6667, 0.3609], ["C", 0.8333, 0.1667, 0.3609], ["Si", 1.0, 0.5, 0.3254], ["Si", 0.1667, 0.8333, 0.3254], ["Si", 0.0, 0.0, 0.3254], ["Si", 0.1667, 0.3333, 0.3254], ["Si", 0.3333, 0.6667, 0.3254], ["Si", 0.3333, 0.1667, 0.3254], ["Si", 0.5, 0.5, 0.3254], ["Si", 0.6667, 0.8333, 0.3254], ["Si", 0.5, 1.0, 0.3254], ["Si", 0.6667, 0.3333, 0.3254], ["Si", 0.8333, 0.6667, 0.3254], ["Si", 0.8333, 0.1667, 0.3254], ["C", 0.1667, 0.6667, 0.3135], ["C", 0.3333, 0.0, 0.3135], ["C", 0.1667, 0.1667, 0.3135], ["C", 0.3333, 0.5, 0.3135], ["C", 0.5, 0.8333, 0.3135], ["C", 0.5, 0.3333, 0.3135], ["C", 0.6667, 0.6667, 0.3135], ["C", 0.8333, 0.0, 0.3135], ["C", 0.6667, 0.1667, 0.3135], ["C", 0.8333, 0.5, 0.3135], ["C", 0.0, 0.8333, 0.3135], ["C", 0.0, 0.3333, 0.3135], ["H", 0.1667, 0.6667, 0.2935], ["H", 0.3333, 0.0, 0.2935], ["H", 0.1667, 0.1667, 0.2935], ["H", 0.3333, 0.5, 0.2935], ["H", 0.5, 0.8333, 0.2935], ["H", 0.5, 0.3333, 0.2935], ["H", 0.6667, 0.6667, 0.2935], ["H", 0.8333, 0.0, 0.2935], ["H", 0.6667, 0.1667, 0.2935], ["H", 0.8333, 0.5, 0.2935], ["H", 0.0, 0.8333, 0.2935], ["H", 0.0, 0.3333, 0.2935], ["Si", 0.0007, 0.5, 0.0065], ["Si", 0.1638, 0.832, 0.9971], ["Si", 0.9966, 0.9959, 0.997], ["Si", 0.1818, 0.3321, 0.9995], ["Si", 0.333, 0.6659, 0.9992], ["Si", 0.3298, 0.1633, 0.0068], ["Si", 0.4999, 0.5016, 0.0073], ["Si", 0.6604, 0.8308, 0.9975], ["Si", 0.5052, 0.0039, 0.9974], ["Si", 0.6611, 0.3323, 0.9985], ["Si", 0.8334, 0.6668, 0.9975], ["Si", 0.8347, 0.17, 0.9972], ["C", 0.1671, 0.6686, 0.0117], ["C", 0.3338, 0.9981, 0.0107], ["C", 0.1624, 0.161, 0.0126], ["C", 0.3346, 0.502, 0.0132], ["C", 0.4979, 0.834, 0.011], ["C", 0.4971, 0.3321, 0.0132], ["C", 0.6683, 0.6672, 0.0116], ["C", 0.8312, 0.9996, 0.0097], ["C", 0.6687, 0.1701, 0.0109], ["C", 0.8313, 0.4983, 0.0111], ["C", 0.999, 0.8321, 0.0105], ["C", 0.0078, 0.334, 0.0104], ["Si", 0.167, 0.6681, 0.0474], ["Si", 0.3328, 0.9987, 0.0471], ["Si", 0.1646, 0.1646, 0.0478], ["Si", 0.3334, 0.501, 0.0482], ["Si", 0.5005, 0.8343, 0.0462], ["Si", 0.4997, 0.3325, 0.0488], ["Si", 0.6677, 0.6684, 0.0474], ["Si", 0.8318, 0.9993, 0.0456], ["Si", 0.6675, 0.1665, 0.0462], ["Si", 0.8331, 0.4998, 0.0472], ["Si", 0.9996, 0.833, 0.046], ["Si", 0.0012, 0.3326, 0.0471], ["C", 0.1667, 0.5, 0.059], ["C", 0.3333, 0.8333, 0.059], ["C", 0.1667, 1.0, 0.059], ["C", 0.3333, 0.3333, 0.059], ["C", 0.5, 0.6667, 0.059], ["C", 0.5, 0.1667, 0.059], ["C", 0.6667, 0.5, 0.059], ["C", 0.8333, 0.8333, 0.059], ["C", 0.6667, 1.0, 0.059], ["C", 0.8333, 0.3333, 0.059], ["C", 0.0, 0.6667, 0.059], ["C", 0.0, 0.1667, 0.059], ["Si", 0.1667, 0.5, 0.0945], ["Si", 0.3333, 0.8333, 0.0945], ["Si", 0.1667, 1.0, 0.0945], ["Si", 0.3333, 0.3333, 0.0945], ["Si", 0.5, 0.6667, 0.0945], ["Si", 0.5, 0.1667, 0.0945], ["Si", 0.6667, 0.5, 0.0945], ["Si", 0.8333, 0.8333, 0.0945], ["Si", 0.6667, 1.0, 0.0945], ["Si", 0.8333, 0.3333, 0.0945], ["Si", 0.0, 0.6667, 0.0945], ["Si", 0.0, 0.1667, 0.0945], ["C", 0.1667, 0.6667, 0.1064], ["C", 0.3333, 0.0, 0.1064], ["C", 0.1667, 0.1667, 0.1064], ["C", 0.3333, 0.5, 0.1064], ["C", 0.5, 0.8333, 0.1064], ["C", 0.5, 0.3333, 0.1064], ["C", 0.6667, 0.6667, 0.1064], ["C", 0.8333, 0.0, 0.1064], ["C", 0.6667, 0.1667, 0.1064], ["C", 0.8333, 0.5, 0.1064], ["C", 0.0, 0.8333, 0.1064], ["C", 0.0, 0.3333, 0.1064], ["Si", 0.1667, 0.6667, 0.1418], ["Si", 0.3333, 0.0, 0.1418], ["Si", 0.1667, 0.1667, 0.1418], ["Si", 0.3333, 0.5, 0.1418], ["Si", 0.5, 0.8333, 0.1418], ["Si", 0.5, 0.3333, 0.1418], ["Si", 0.6667, 0.6667, 0.1418], ["Si", 0.8333, 0.0, 0.1418], ["Si", 0.6667, 0.1667, 0.1418], ["Si", 0.8333, 0.5, 0.1418], ["Si", 0.0, 0.8333, 0.1418], ["Si", 0.0, 0.3333, 0.1418], ["C", 1.0, 0.5, 0.1535], ["C", 0.1667, 0.8333, 0.1535], ["C", 0.0, 0.0, 0.1535], ["C", 0.1667, 0.3333, 0.1535], ["C", 0.3333, 0.6667, 0.1535], ["C", 0.3333, 0.1667, 0.1535], ["C", 0.5, 0.5, 0.1535], ["C", 0.6667, 0.8333, 0.1535], ["C", 0.5, 1.0, 0.1535], ["C", 0.6667, 0.3333, 0.1535], ["C", 0.8333, 0.6667, 0.1535], ["C", 0.8333, 0.1667, 0.1535], ["Si", 1.0, 0.5, 0.1891], ["Si", 0.1667, 0.8333, 0.1891], ["Si", 0.0, 0.0, 0.1891], ["Si", 0.1667, 0.3333, 0.1891], ["Si", 0.3333, 0.6667, 0.1891], ["Si", 0.3333, 0.1667, 0.1891], ["Si", 0.5, 0.5, 0.1891], ["Si", 0.6667, 0.8333, 0.1891], ["Si", 0.5, 1.0, 0.1891], ["Si", 0.6667, 0.3333, 0.1891], ["Si", 0.8333, 0.6667, 0.1891], ["Si", 0.8333, 0.1667, 0.1891], ["C", 0.1667, 0.6667, 0.2009], ["C", 0.3333, 0.0, 0.2009], ["C", 0.1667, 0.1667, 0.2009], ["C", 0.3333, 0.5, 0.2009], ["C", 0.5, 0.8333, 0.2009], ["C", 0.5, 0.3333, 0.2009], ["C", 0.6667, 0.6667, 0.2009], ["C", 0.8333, 0.0, 0.2009], ["C", 0.6667, 0.1667, 0.2009], ["C", 0.8333, 0.5, 0.2009], ["C", 0.0, 0.8333, 0.2009], ["C", 0.0, 0.3333, 0.2009], ["H", 0.1667, 0.6667, 0.221], ["H", 0.3333, 0.0, 0.221], ["H", 0.1667, 0.1667, 0.221], ["H", 0.3333, 0.5, 0.221], ["H", 0.5, 0.8333, 0.221], ["H", 0.5, 0.3333, 0.221], ["H", 0.6667, 0.6667, 0.221], ["H", 0.8333, 0.0, 0.221], ["H", 0.6667, 0.1667, 0.221], ["H", 0.8333, 0.5, 0.221], ["H", 0.0, 0.8333, 0.221], ["H", 0.0, 0.3333, 0.221], ["Ba", 0.253, 0.4172, 0.5932], ["O", 0.1827, 0.84, 0.545], ["O", 0.3015, 0.6489, 0.8397], ["O", 0.3074, 0.1579, 0.5456], ["O", 0.9575, 0.2878, 0.7819], ["O", 0.6272, 0.3466, 0.97], ["Ba", 0.8004, 0.9814, 0.9335], ["Ba", 0.2409, 0.978, 0.7646], ["O", 0.3417, 0.8192, 0.6971], ["O", 0.737, 0.423, 0.6131], ["O", 0.4111, 0.5348, 0.7665], ["O", 0.6694, 0.338, 0.5479], ["O", 0.9981, 0.1778, 0.5994], ["O", 0.2567, 0.9135, 0.6076], ["O", 0.8674, 0.8293, 0.6044], ["Ba", 0.9064, 0.1827, 0.6445], ["O", 0.475, 0.5106, 0.546], ["O", 0.4684, 0.2113, 0.7691], ["Ba", 0.38, 0.8244, 0.9349], ["Ba", 0.0449, 0.4448, 0.8221], ["Ba", 0.7068, 0.7871, 0.6487], ["Ba", 0.3961, 0.3412, 0.7336], ["O", 0.8519, 0.1971, 0.9675], ["Ba", 0.719, 0.4995, 0.8736], ["O", 0.8435, 0.1471, 0.5461], ["Ba", 0.6992, 0.2588, 0.9323], ["O", 0.8723, 0.4053, 0.8545], ["O", 0.0235, 0.2188, 0.8447], ["O", 0.5539, 0.5266, 0.8426], ["O", 0.6426, 0.8076, 0.9678], ["Ba", 0.7314, 0.1233, 0.854], ["Ba", 0.2412, 0.5443, 0.6824], ["Ba", 0.967, 0.072, 0.8041], ["O", 0.3378, 0.2598, 0.611], ["O", 0.8176, 0.6565, 0.968], ["Ba", 0.5198, 0.6804, 0.8085], ["Ba", 0.1666, 0.4959, 0.7598], ["O", 0.6402, 0.9787, 0.6431], ["O", 0.5906, 0.0056, 0.9018], ["Ba", 0.571, 0.0615, 0.6872], ["Ba", 0.3314, 0.8849, 0.8207], ["Ba", 0.4185, 0.0947, 0.8837], ["Ba", 0.0369, 0.7214, 0.5817], ["Ba", 0.4982, 0.6859, 0.8744], ["Ba", 0.1154, 0.0294, 0.626], ["Ba", 0.9995, 0.0116, 0.8747], ["Ba", 0.939, 0.5526, 0.6412], ["Ba", 0.0482, 0.0728, 0.5615], ["Ba", 0.4542, 0.1472, 0.5806], ["O", 0.8484, 0.6904, 0.546], ["Ba", 0.5627, 0.5563, 0.9386], ["O", 0.1544, 0.084, 0.7311], ["O", 0.749, 0.7363, 0.9059], ["O", 0.1942, 0.4046, 0.7209], ["O", 0.9418, 0.4866, 0.9168], ["Ba", 0.4836, 0.7833, 0.7363], ["Ba", 0.4235, 0.2804, 0.8142], ["Ba", 0.9693, 0.1506, 0.7147], ["O", 0.1093, 0.5508, 0.6099], ["O", 0.0289, 0.5243, 0.5458], ["O", 0.5032, 0.1274, 0.8385], ["O", 0.9759, 0.0109, 0.6699], ["O", 0.3349, 0.5788, 0.9122], ["O", 0.2298, 0.3303, 0.9711], ["Ba", 0.6629, 0.1344, 0.7719], ["O", 0.4742, 0.5727, 0.6616], ["O", 0.5236, 0.3251, 0.9095], ["O", 0.1722, 0.8266, 0.9673], ["O", 0.9649, 0.3905, 0.6705], ["O", 0.0108, 0.0065, 0.9672], ["O", 0.1643, 0.9633, 0.9014], ["O", 0.5107, 0.0152, 0.9677], ["Ba", 0.1821, 0.9709, 0.693], ["O", 0.1615, 0.3344, 0.546], ["Ba", 0.8807, 0.3436, 0.5778], ["Ba", 0.089, 0.4229, 0.8824], ["O", 0.4059, 0.8612, 0.7744], ["O", 0.3139, 0.6388, 0.9699], ["Ba", 0.366, 0.7878, 0.6308], ["Ba", 0.6569, 0.5784, 0.5799], ["Ba", 0.1062, 0.4312, 0.9434], ["O", 0.69, 0.0354, 0.7294], ["O", 0.4986, 0.9885, 0.5465], ["O", 0.4851, 0.7138, 0.598], ["O", 0.4178, 0.1812, 0.6838], ["Ba", 0.367, 0.7224, 0.5593], ["O", 0.0382, 0.1878, 0.91], ["Ba", 0.9773, 0.7339, 0.9292], ["O", 0.1839, 0.0189, 0.8087], ["Ba", 0.7196, 0.9516, 0.5875], ["Ba", 0.5048, 0.3612, 0.6478], ["Ba", 0.2293, 0.1573, 0.9353], ["O", 0.7125, 0.9377, 0.8221], ["O", 0.6564, 0.8249, 0.5459]]}, "definitions": "The barrier for holes is the channel's valence edge less the insulator's, and that for electrons is the insulator's conduction edge less the channel's. By our own rule, the glass's valence edge passes over one filled level for every 20 anions, which in oxides usually puts it 0.2 to 0.7 eV under the highest, and with nitrogen can put it further. Its conduction edge passes over up to as many empty levels that are spread over fewer than ten atoms.", "run_times": ["r²SCAN and HSE06 on the channel's crystal (8 atoms): 8 s on 16 vCPUs (Intel Xeon).", "melt, quench and vibrations of the glass with PET-MAD, 6 runs (88 atoms): 935 to 1,506 s each on 4 vCPUs (AMD EPYC).", "r²SCAN relaxation of the glass in the DFT code, 6 runs (88 atoms): 201 to 2,735 s each on 16 vCPUs (AMD EPYC, Intel Xeon).", "levels of the glass in the DFT code, once with HSE06 and twice with dielectric-dependent PBE0, 6 runs (88 atoms): 299 to 526 s each on 16 vCPUs (AMD EPYC, Intel Xeon).", "melt and quench of the insulator on the channel with PET-MAD, 10 runs (262 atoms): 591 to 2,908 s each on 16 vCPUs (AMD EPYC, Intel Xeon).", "r²SCAN relaxation of the stack in the DFT code, 10 runs (358 atoms): 234 to 407 s each on 16 vCPUs (AMD EPYC, Intel Xeon)."]}